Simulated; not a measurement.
{"material": "amorphous In₄₇Sn₃₀Zr₂₃ oxide", "nominal_atomic_percent": {"In": 17.0, "O": 63.83, "Sn": 10.85, "Zr": 8.32}, "how_its_cells_were_made": "The learned potential PET-MAD-S 1.6 cooled 6 melts of about 100 atoms (starting temperature 3500 to 4300 K) at 77 to 260 K/ps, with its pressure corrected to DFT's, to 45% of their starting temperature, and then to 300 K in a few ps. VASP, in r²SCAN+rVV10 without spin, then relaxed each glass's atoms and volume at 0 K. Springs kept the hot anions from pairing. So fast a quench leaves more disorder than a real glass has, and the composition may really crystallise or unmix.", "cell": "Number 1 of 6. One cell's values scatter about the glass's.", "atoms_in_the_cell": {"In": 16, "O": 62, "Sn": 11, "Zr": 8}, "structure": {"method": "A learned potential's quench, last relaxed in r²SCAN+rVV10 by our DFT code.", "cubic_cell_side_angstrom": 10.722, "positions_angstrom": {"In": [[10.52, 10.65, 4.85], [0.46, 5.36, 9.55], [7.82, 1.59, 4.76], [9.11, 5.17, 1.32], [5.34, 1.65, 7.15], [4.52, 0.46, 3.83], [2.54, 9.39, 6.67], [1.08, 10.61, 2.03], [3.06, 7.28, 9.55], [10.14, 7.82, 6.94], [8.2, 9.46, 1.85], [10.3, 3.07, 6.74], [3.11, 5.13, 1.74], [8.79, 0.18, 8.19], [7.5, 4.12, 7.79], [5.63, 4.18, 4.92]], "O": [[7.18, 5.62, 4.1], [1.38, 1.06, 3.82], [4.41, 8.88, 10.02], [9.83, 4.35, 3.14], [8.62, 10.6, 6.18], [0.55, 9.4, 6.21], [6.8, 2.78, 6.24], [2.11, 0.52, 0.41], [4.82, 7.05, 4.37], [6.55, 0.32, 8.34], [3.75, 2.99, 7.52], [5.93, 2.97, 8.99], [6.76, 8.61, 3.32], [4.42, 3.74, 0.49], [3.62, 9.91, 2.39], [1.87, 9.7, 8.71], [8.18, 5.49, 9.22], [10.17, 9.33, 1.07], [1.39, 1.55, 6.98], [4.36, 7.49, 1.91], [3.23, 5.69, 7.78], [2.47, 5.4, 10.39], [1.91, 6.45, 2.8], [6.27, 0.21, 4.92], [4.94, 4.88, 2.84], [4.67, 1.93, 2.33], [5.86, 5.3, 6.75], [10.37, 1.59, 1.77], [8.8, 10.29, 3.69], [1.72, 8.16, 0.38], [6.57, 10.65, 1.28], [2.68, 7.34, 5.63], [0.09, 0.67, 9.48], [5.03, 5.99, 9.71], [0.12, 6.38, 5.52], [0.83, 4.46, 7.7], [9.01, 2.41, 8.3], [5.92, 8.61, 6.39], [6.82, 7.92, 0.94], [4.34, 2.03, 5.15], [3.88, 8.11, 7.74], [1.1, 8.92, 3.24], [2.04, 3.28, 2.09], [7.04, 5.35, 1.21], [6.87, 2.95, 3.54], [9.5, 8.96, 8.56], [2.56, 2.68, 9.75], [3.45, 4.59, 5.3], [8.35, 0.45, 10.23], [10.25, 6.62, 0.3], [3.92, 0.15, 7.7], [9.37, 6.92, 2.81], [8.9, 4.56, 6.2], [3.44, 9.72, 4.87], [4.63, 0.78, 10.55], [10.21, 3.91, 10.72], [1.08, 3.68, 5.11], [0.84, 7.26, 8.55], [9.84, 1.99, 4.88], [7.61, 2.67, 0.6], [8.56, 7.66, 5.59], [6.92, 8.28, 8.89]], "Sn": [[6.52, 1.3, 10.25], [0.4, 2.81, 3.29], [6.85, 6.69, 10.02], [7.39, 9.23, 5.13], [4.7, 6.86, 6.37], [2.1, 0.95, 8.88], [9.1, 5.84, 4.62], [0.41, 7.52, 1.92], [5.4, 9.36, 8.27], [3.3, 2.05, 0.87], [2.67, 2.7, 5.86]], "Zr": [[3.16, 8.1, 3.6], [1.85, 5.55, 6.19], [4.03, 4.24, 9.11], [9.67, 2.0, 10.62], [6.1, 3.46, 1.82], [6.16, 6.73, 2.73], [0.32, 9.03, 9.82], [5.02, 9.37, 1.06]]}}, "density": {"method": "The volume that VASP's r²SCAN+rVV10 gave after the learned potential's quench.", "known_error": "It was 4% from the measured density (root mean square) in 45 oxide glasses and dense films.", "g_per_cm3": 6.55}, "thermal_conductivity": {"method": "Calculated by the harmonic theory of Allen and Feldman, in r²SCAN+rVV10 without spin, by our plane-wave PAW DFT code. That relaxed the cell's atoms again at its volume, to 0.003 eV/Å, and found its force constants by perturbation theory, at 500 eV and Γ. They were interpolated to 4×4×4 wavevectors, with the long-ranged forces of the Born charges. A mode's diffusivity sums its couplings to the others by the heat flux, and we gave that sum's delta function a Gaussian's standard deviation of 1.1 meV, which is four spacings of the lower half of the modes. The modes have Bose–Einstein statistics, and the structure is frozen at every temperature. Anharmonicity, the long free paths of sound waves, any electrons' heat and a film's interfaces are left out.", "known_error": "It usually reads low, and it failed its check on films. For about 55 bulk oxide glasses at room temperature, it gave a median 0.8 of the measured value, and 0.65 to 1.1 for eight in ten. About a quarter of those were measured as diffusivities, which we multiplied by our own heat capacities. For 19 oxide and nitride films the median was 0.8 too, but that range was 0.5 to 1.6, and it predicted the changes between one laboratory's films no better than assuming none. In–Zn and In–Ga–Zn oxides read 0.45 to 0.75, and no oxide of Hf or Zr could be checked. Other temperatures are nearly unchecked, and the cold values can be much lower still, as Si₃N₄'s was at 100 K.", "at_300_k_w_per_m_k": 0.84, "along_x_y_and_z_at_300_k_w_per_m_k": [0.795, 0.868, 0.858], "by_temperature_w_per_m_k": {"100 K": 0.431, "150 K": 0.592, "200 K": 0.706, "250 K": 0.785, "300 K": 0.84, "400 K": 0.908, "500 K": 0.944, "600 K": 0.966}}, "dielectric_response": {"method": "Perturbation theory in r²SCAN+rVV10 by our DFT code, on a shifted 2×2×2 mesh, with the ions' part from the harmonic modes at Γ. One soft mode can dominate that part in a cell.", "known_error": "These weren't themselves checked against measurements. In 356 oxide cells both constants were a median 2% above those of a method in VASP, whose static constant erred by about 25% against measured oxides. That one was 1.6 to 1.8 times too high for five of nine films with much La or Zr, and only 0.4 to 0.6 of the four highest measured constants, those of Nb₂O₅, SrTa₂O₆, LaLuO₃ and a bismuth borate.", "electronic_dielectric_constant": 4.47, "static_dielectric_constant": 17.6, "mean_born_charges_e": {"In": 3.41, "O": -2.25, "Sn": 4.13, "Zr": 4.96}}, "notes_on_the_results": {"remarks": ["1 of the 6 melts showed Bragg peaks at first, and ended amorphous only when cooled again, faster."]}, "run_times": ["r²SCAN+rVV10 relaxation, perturbation theory with a field and Allen–Feldman sums in our DFT code (97 atoms): 557 s on 16 vCPUs (AMD EPYC)."]}